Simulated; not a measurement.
{"material": "amorphous Hf₀.₉Lu₀.₁O₁.₉₅ on monolayer MoTe₂", "family": "amorphous insulators on monolayer channels", "design": {"channel": "MoTe2", "host": "Hf", "guest": "Lu", "share": 0.1, "nitrogen": 0}, "what": "one periodic stack of amorphous Hf₀.₉Lu₀.₁O₁.₉₅ and monolayer MoTe₂, with two interfaces", "formula": "Hf41Lu4Mo12H8O92Te24", "method": "A stack is periodic, with one perfect trigonal prismatic sheet of 12 formula units between the two faces of a film of the insulator. The film was melted and quenched alone by the learned potential PET-MAD, with every mass set to 25 u, and four hydrogens on each face, which extra anions balance (two H₂O in an oxide). Restraints kept it within 21 Å, the anions apart, and each hydrogen on an anion near its face. That potential, with D3's dispersion, laid the sheet on the film and set the stack's height. Then r²SCAN+rVV10 relaxed its atoms for up to about eight steps at Γ, and r²SCAN at one other k-point lined up the sheet and the film's middle by the potentials at their atoms. The insulator's edges are medians over 6 cells of the glass alone, which PET-MAD quenched and r²SCAN relaxed. They are from PBE0 with 1/ε∞ of exact exchange, in one snapshot of PET-MAD's zero-point and 300 K vibrations. The sheet is cut from the 2H crystal, as r²SCAN+rVV10 relaxes that. Its edges are the free sheet's in HSE06, each moved as spin–orbit coupling moves r²SCAN's. The code is our DFT code, but for the crystal, the spin–orbit shifts and the glass's ε∞, which are VASP's.", "check_against_measurements": {"summary": "This method failed its check, against 20 barriers for holes by photoemission on MoS₂ and WS₂ of one or more layers. A change of insulator was 1.31 eV off (root mean square), where 0.5 was allowed and predicting no change gives 1.28. The values were 1.0 eV off, and the worst, one each of TiO₂ and ZnO, 2.5 eV. Three changes of channel on silica were 0.95 eV off, against 0.57. Six conduction edges by internal photoemission were from 0.4 eV too low to 1.4 eV too high. These figures are from before hydrogen was tethered to the anions in the melt. The channel's gap, which the barrier for electrons subtracts, is unchecked, as are the density, the permittivity and the bonds.", "properties": {}}, "caveats": ["The barriers rest on the dipoles of the film's faces, which the potential and the assumed amount of hydrogen set, and the standard errors leave that out. The potential feels no long-range field, and nothing keeps a film unpolarised. So a stack's barriers are for the film's middle, between faces whose own can differ by 2 eV. An insulator that is grown on a sheet may meet it quite differently, and its screening of the sheet's gap isn't included.", "A stack has a gap if r²SCAN gives it over 0.3 eV at its one k-point. The others are averaged in, and the mean is unsound if they are the majority.", "By our own rule, a cell is partly crystallised if its cations' strongest Bragg peak is over half a perfect crystal's. Glassy ones have 0.15 to 0.4 of it, and some lie between.", "The hybrid's gaps of these glasses can miss those of real films by about 2 eV either way. Silica's is 9.9 eV against a measured 8.9 (Afanas'ev and Stesmans, 2000).", "The quick quench leaves defects in some films, such as molecules of water, or silicon with under four anions."], "this_stack": {"electron_barrier_ev": 1.574, "hole_barrier_ev": 3.243, "r2scan_gap_at_one_k_point_ev": 1.534}, "mean_of_all_stacks": {"electron_barrier_ev": 1.745, "hole_barrier_ev": 3.071, "percent_with_a_gap": 100.0}, "partly_crystallised": false, "strongest_bragg_peak_of_the_cations": 0.218, "closest_pair_across_without_hydrogen": {"atoms": "Te–O", "angstrom": 3.31}, "hydrogens_on_no_anion": 0, "oxygens_with_two_or_more_hydrogens": 0, "quench_ps": 14.1, "structure_from_learned_potential": {"lattice_angstrom": [[12.271, 0.0, 0.0], [-6.135, 10.627, 0.0], [0.0, 0.0, 25.058]], "sites_fractional": [["Mo", 0.1614, 0.656, 0.0667], ["Te", 0.8281, 0.3224, 0.9951], ["Te", 0.8289, 0.3233, 0.1387], ["Mo", 0.3283, 0.9889, 0.067], ["Te", 0.9946, 0.6557, 0.9948], ["Te", 0.9949, 0.6558, 0.1382], ["Mo", 0.1604, 0.1556, 0.0658], ["Te", 0.8283, 0.8222, 0.9948], ["Te", 0.8279, 0.8225, 0.138], ["Mo", 0.3273, 0.4901, 0.066], ["Te", 0.9941, 0.1562, 0.9947], ["Te", 0.9945, 0.1558, 0.1378], ["Mo", 0.4948, 0.8226, 0.0668], ["Te", 0.1606, 0.4894, 0.9947], ["Te", 0.1616, 0.4897, 0.1387], ["Mo", 0.4948, 0.3224, 0.0664], ["Te", 0.1619, 0.9886, 0.9947], ["Te", 0.1612, 0.9901, 0.1381], ["Mo", 0.6611, 0.6556, 0.0663], ["Te", 0.328, 0.323, 0.9947], ["Te", 0.326, 0.3225, 0.1368], ["Mo", 0.8281, 0.9893, 0.0664], ["Te", 0.495, 0.6564, 0.9947], ["Te", 0.4942, 0.6552, 0.1382], ["Mo", 0.6624, 0.1562, 0.0671], ["Te", 0.3281, 0.8225, 0.9951], ["Te", 0.3281, 0.8222, 0.1386], ["Mo", 0.8283, 0.4892, 0.0665], ["Te", 0.4956, 0.1549, 0.9957], ["Te", 0.4952, 0.1555, 0.1383], ["Mo", 0.995, 0.8225, 0.0666], ["Te", 0.661, 0.4884, 0.9946], ["Te", 0.6623, 0.49, 0.1378], ["Mo", 0.995, 0.3232, 0.0668], ["Te", 0.6611, 0.9892, 0.995], ["Te", 0.6619, 0.9892, 0.1385], ["O", 0.1613, 0.4747, 0.3545], ["O", 0.8394, 0.2986, 0.514], ["Hf", 0.8135, 0.6543, 0.6529], ["O", 0.8772, 0.0835, 0.5537], ["Hf", 0.0405, 0.6399, 0.7547], ["O", 0.8286, 0.19, 0.3599], ["O", 0.1202, 0.4818, 0.5163], ["O", 0.461, 0.2656, 0.887], ["O", 0.9992, 0.3514, 0.4434], ["O", 0.9281, 0.1224, 0.4528], ["O", 0.3991, 0.9918, 0.68], ["Hf", 0.1277, 0.6409, 0.3419], ["O", 0.4653, 0.6688, 0.5824], ["O", 0.2176, 0.6569, 0.7598], ["Hf", 0.3455, 0.3446, 0.4914], ["O", 0.3691, 0.7508, 0.6782], ["O", 0.4564, 0.3028, 0.2405], ["Hf", 0.9894, 0.8211, 0.3752], ["O", 0.1705, 0.8109, 0.3799], ["Hf", 0.8158, 0.5016, 0.3489], ["O", 0.5376, 0.3554, 0.7339], ["O", 0.2705, 0.4214, 0.2649], ["O", 0.9439, 0.7226, 0.5929], ["O", 0.441, 0.592, 0.7183], ["O", 0.8308, 0.2921, 0.6785], ["O", 0.2418, 0.9279, 0.5191], ["O", 0.4881, 0.9478, 0.5513], ["O", 0.5432, 0.5201, 0.815], ["O", 0.8148, 0.3925, 0.4176], ["Lu", 0.5566, 0.7425, 0.656], ["Hf", 0.198, 0.491, 0.4393], ["O", 0.5133, 0.9353, 0.3883], ["O", 0.8164, 0.5408, 0.481], ["O", 0.7917, 0.6583, 0.3716], ["Hf", 0.5685, 0.4225, 0.6052], ["O", 0.4355, 0.2619, 0.4536], ["O", 0.6141, 0.5816, 0.6577], ["Hf", 0.3582, 0.918, 0.3505], ["O", 0.6887, 0.7741, 0.7303], ["O", 0.3474, 0.5308, 0.4943], ["O", 0.7486, 0.7416, 0.4805], ["O", 0.4271, 0.1177, 0.3371], ["O", 0.7491, 0.4595, 0.6454], ["O", 0.0932, 0.2359, 0.3426], ["Hf", 0.6729, 0.9871, 0.5624], ["Hf", 0.1606, 0.0259, 0.5293], ["O", 0.9045, 0.8615, 0.6694], ["O", 0.1374, 0.0104, 0.367], ["O", 0.9882, 0.2961, 0.2488], ["O", 0.3045, 0.1993, 0.5496], ["O", 0.3245, 0.7333, 0.3522], ["Hf", 0.2643, 0.5518, 0.7092], ["Lu", 0.7573, 0.9009, 0.4433], ["O", 0.2392, 0.8083, 0.2832], ["Hf", 0.3357, 0.8497, 0.7388], ["O", 0.3352, 0.2662, 0.3504], ["Hf", 0.1647, 0.205, 0.7423], ["O", 0.9858, 0.3104, 0.5951], ["Hf", 0.7955, 0.2104, 0.4347], ["O", 0.335, 0.7666, 0.4618], ["O", 0.563, 0.7841, 0.4813], ["O", 0.4522, 0.449, 0.5564], ["Hf", 0.9544, 0.4898, 0.4863], ["O", 0.2513, 0.4464, 0.6352], ["O", 0.9975, 0.689, 0.8218], ["O", 0.9789, 0.6774, 0.3277], ["O", 0.6704, 0.3605, 0.8094], ["O", 0.0945, 0.2149, 0.6673], ["O", 0.4613, 0.9306, 0.7933], ["Hf", 0.4841, 0.3423, 0.8154], ["Hf", 0.6895, 0.0989, 0.6842], ["O", 0.5767, 0.9292, 0.642], ["O", 0.9087, 0.4626, 0.7585], ["Hf", 0.5752, 0.6439, 0.5225], ["Hf", 0.0676, 0.6512, 0.6062], ["O", 0.4975, 0.4861, 0.3262], ["Hf", 0.8336, 0.9557, 0.7279], ["O", 0.6101, 0.1913, 0.7211], ["Hf", 0.4589, 0.7507, 0.4087], ["Hf", 0.6065, 0.5901, 0.3873], ["Lu", 0.4948, 0.9974, 0.4693], ["O", 0.9613, 0.4705, 0.325], ["O", 0.3385, 0.9836, 0.4246], ["O", 0.0083, 0.797, 0.4503], ["O", 0.0955, 0.5974, 0.4251], ["O", 0.645, 0.3611, 0.5427], ["Hf", 0.0511, 0.1127, 0.401], ["O", 0.6182, 0.1926, 0.4485], ["Hf", 0.3148, 0.1277, 0.3991], ["Hf", 0.5151, 0.3213, 0.3145], ["O", 0.3051, 0.2649, 0.7937], ["Hf", 0.9971, 0.2616, 0.5207], ["O", 0.9908, 0.6806, 0.6819], ["O", 0.6918, 0.0344, 0.4797], ["O", 0.1753, 0.849, 0.7451], ["Hf", 0.2961, 0.4079, 0.3419], ["O", 0.6259, 0.765, 0.3836], ["O", 0.3836, 0.5645, 0.3928], ["Hf", 0.9864, 0.3185, 0.3259], ["O", 0.9245, 0.488, 0.574], ["O", 0.8399, 0.0452, 0.6611], ["Hf", 0.7385, 0.39, 0.7295], ["O", 0.9084, 0.9346, 0.3878], ["O", 0.7644, 0.5802, 0.7319], ["O", 0.7153, 0.8488, 0.5862], ["O", 0.4009, 0.3177, 0.6483], ["Hf", 0.7625, 0.3276, 0.5905], ["O", 0.0577, 0.6745, 0.5193], ["O", 0.0969, 0.529, 0.6666], ["Hf", 0.3747, 0.8662, 0.6144], ["O", 0.1787, 0.1177, 0.4586], ["Hf", 0.642, 0.3666, 0.4603], ["Hf", 0.879, 0.7101, 0.5164], ["O", 0.708, 0.1438, 0.5999], ["O", 0.6982, 0.4049, 0.2924], ["O", 0.708, 0.612, 0.5679], ["O", 0.1513, 0.377, 0.7378], ["Hf", 0.6008, 0.5845, 0.7422], ["O", 0.5586, 0.2496, 0.6262], ["O", 0.5442, 0.5091, 0.4618], ["O", 0.7248, 0.0263, 0.7486], ["Hf", 0.1846, 0.7903, 0.4629], ["Hf", 0.0163, 0.337, 0.6691], ["O", 0.6274, 0.4205, 0.3851], ["O", 0.0042, 0.0542, 0.7616], ["O", 0.1103, 0.0519, 0.6066], ["O", 0.2497, 0.6872, 0.5836], ["O", 0.1985, 0.844, 0.6242], ["Hf", 0.908, 0.9684, 0.5999], ["O", 0.9656, 0.9131, 0.5323], ["O", 0.1794, 0.3082, 0.5421], ["Hf", 0.2352, 0.2591, 0.6136], ["O", 0.2464, 0.1151, 0.7014], ["Hf", 0.4478, 0.189, 0.688], ["Hf", 0.2797, 0.5432, 0.5665], ["O", 0.2216, 0.3385, 0.4302], ["Lu", 0.1155, 0.9165, 0.6772], ["H", 0.5222, 0.3521, 0.2153], ["H", 0.325, 0.4081, 0.2414], ["H", 0.072, 0.316, 0.2381], ["H", 0.193, 0.8361, 0.2616], ["H", 0.3807, 0.1976, 0.898], ["H", 0.7285, 0.3799, 0.8384], ["H", 0.042, 0.7746, 0.8341], ["H", 0.5518, 0.9684, 0.7939]]}, "structure_after_r2scan": {"lattice_angstrom": [[12.271, 0.0, 0.0], [-6.135, 10.627, 0.0], [0.0, 0.0, 25.058]], "sites_fractional": [["Mo", 0.135, 0.6177, 0.0626], ["Te", 0.8018, 0.2826, 0.9907], ["Te", 0.8023, 0.2829, 0.1355], ["Mo", 0.3016, 0.9482, 0.0633], ["Te", 0.9681, 0.616, 0.9906], ["Te", 0.9686, 0.6159, 0.1351], ["Mo", 0.1335, 0.1158, 0.0628], ["Te", 0.8021, 0.7831, 0.9906], ["Te", 0.8013, 0.7826, 0.1347], ["Mo", 0.3027, 0.4506, 0.0623], ["Te", 0.968, 0.116, 0.9908], ["Te", 0.9677, 0.1158, 0.135], ["Mo", 0.4675, 0.7818, 0.0627], ["Te", 0.1344, 0.4497, 0.9912], ["Te", 0.1358, 0.4506, 0.1335], ["Mo", 0.4667, 0.2821, 0.0627], ["Te", 0.1347, 0.9487, 0.9915], ["Te", 0.1341, 0.9486, 0.1346], ["Mo", 0.6349, 0.6178, 0.0623], ["Te", 0.3001, 0.2825, 0.991], ["Te", 0.2995, 0.2829, 0.1341], ["Mo", 0.8025, 0.9494, 0.0628], ["Te", 0.4685, 0.6168, 0.9902], ["Te", 0.4683, 0.6159, 0.1348], ["Mo", 0.6361, 0.1172, 0.0631], ["Te", 0.3017, 0.783, 0.9908], ["Te", 0.3018, 0.7821, 0.135], ["Mo", 0.8036, 0.4492, 0.0627], ["Te", 0.4679, 0.1145, 0.9923], ["Te", 0.4684, 0.1162, 0.1349], ["Mo", 0.9671, 0.7811, 0.0629], ["Te", 0.6353, 0.4495, 0.9913], ["Te", 0.6366, 0.451, 0.1328], ["Mo", 0.9672, 0.2818, 0.0629], ["Te", 0.6352, 0.9495, 0.9914], ["Te", 0.6351, 0.9492, 0.1344], ["O", 0.1709, 0.4876, 0.3578], ["O", 0.8479, 0.311, 0.5163], ["Hf", 0.8223, 0.666, 0.6506], ["O", 0.882, 0.093, 0.5545], ["Hf", 0.0485, 0.6468, 0.7511], ["O", 0.8423, 0.206, 0.3603], ["O", 0.1255, 0.4917, 0.5195], ["O", 0.4525, 0.2696, 0.8828], ["O", 0.0083, 0.3654, 0.4467], ["O", 0.9411, 0.1396, 0.4551], ["O", 0.4368, 0.0016, 0.6824], ["Hf", 0.1374, 0.6513, 0.3416], ["O", 0.469, 0.6739, 0.5848], ["O", 0.2221, 0.6632, 0.7586], ["Hf", 0.3517, 0.3527, 0.4936], ["O", 0.3783, 0.7534, 0.6794], ["O", 0.4579, 0.3133, 0.2454], ["Hf", 0.9996, 0.8329, 0.3753], ["O", 0.181, 0.8224, 0.3799], ["Hf", 0.8281, 0.5136, 0.3503], ["O", 0.5614, 0.3962, 0.7324], ["O", 0.2784, 0.4369, 0.2701], ["O", 0.966, 0.7565, 0.5927], ["O", 0.4479, 0.5954, 0.7206], ["O", 0.8117, 0.2948, 0.6783], ["O", 0.2384, 0.9326, 0.5195], ["O", 0.4914, 0.9511, 0.5481], ["O", 0.5481, 0.5293, 0.8165], ["O", 0.8286, 0.4072, 0.4191], ["Lu", 0.5606, 0.7465, 0.6581], ["Hf", 0.2118, 0.5143, 0.4419], ["O", 0.5191, 0.9453, 0.3929], ["O", 0.8215, 0.5492, 0.4841], ["O", 0.8044, 0.6709, 0.373], ["Hf", 0.5753, 0.4291, 0.6089], ["O", 0.4452, 0.2695, 0.4582], ["O", 0.6248, 0.5966, 0.6586], ["Hf", 0.3668, 0.9275, 0.351], ["O", 0.6913, 0.7896, 0.7312], ["O", 0.3565, 0.5351, 0.4982], ["O", 0.7513, 0.74, 0.4787], ["O", 0.4377, 0.1275, 0.3411], ["O", 0.7557, 0.4698, 0.6463], ["O", 0.1046, 0.2485, 0.345], ["Hf", 0.6796, 0.996, 0.5631], ["Hf", 0.162, 0.0343, 0.5287], ["O", 0.9034, 0.8647, 0.6696], ["O", 0.1492, 0.0237, 0.371], ["O", 0.9885, 0.2968, 0.2493], ["O", 0.3068, 0.2061, 0.5534], ["O", 0.3362, 0.746, 0.3527], ["Hf", 0.2725, 0.5558, 0.7093], ["Lu", 0.7724, 0.9117, 0.448], ["O", 0.249, 0.8197, 0.2839], ["Hf", 0.3406, 0.8553, 0.738], ["O", 0.3473, 0.2789, 0.356], ["Hf", 0.1653, 0.2135, 0.7398], ["O", 0.9736, 0.3183, 0.6005], ["Hf", 0.8115, 0.2258, 0.4348], ["O", 0.3167, 0.7298, 0.4605], ["O", 0.5685, 0.7908, 0.4833], ["O", 0.4646, 0.4569, 0.5582], ["Hf", 0.9621, 0.5008, 0.4866], ["O", 0.2602, 0.4556, 0.6382], ["O", 0.0026, 0.6902, 0.819], ["O", 0.99, 0.6893, 0.328], ["O", 0.6893, 0.3871, 0.8109], ["O", 0.092, 0.2266, 0.6682], ["O", 0.4485, 0.9322, 0.7985], ["Hf", 0.5024, 0.3556, 0.8151], ["Hf", 0.6459, 0.104, 0.6828], ["O", 0.5808, 0.9289, 0.6377], ["O", 0.9218, 0.4665, 0.752], ["Hf", 0.5829, 0.6542, 0.5256], ["Hf", 0.0794, 0.6651, 0.6045], ["O", 0.5091, 0.499, 0.3309], ["Hf", 0.8296, 0.9712, 0.725], ["O", 0.5976, 0.2102, 0.7322], ["Hf", 0.4706, 0.7622, 0.4104], ["Hf", 0.6209, 0.6039, 0.3917], ["Lu", 0.5137, 0.0252, 0.4697], ["O", 0.9722, 0.482, 0.3237], ["O", 0.3448, 0.9871, 0.4279], ["O", 0.0167, 0.8004, 0.4495], ["O", 0.0918, 0.6064, 0.4242], ["O", 0.6517, 0.366, 0.5477], ["Hf", 0.0633, 0.1278, 0.4035], ["O", 0.6344, 0.2116, 0.4495], ["Hf", 0.3272, 0.138, 0.4018], ["Hf", 0.5263, 0.3364, 0.3171], ["O", 0.3378, 0.2564, 0.7734], ["Hf", 0.0021, 0.2737, 0.5245], ["O", 0.9996, 0.6883, 0.6781], ["O", 0.7024, 0.0463, 0.4798], ["O", 0.1824, 0.8584, 0.7406], ["Hf", 0.3078, 0.4203, 0.3464], ["O", 0.6387, 0.7786, 0.3866], ["O", 0.3945, 0.5772, 0.3961], ["Hf", 1.0, 0.3315, 0.3252], ["O", 0.9322, 0.5054, 0.5761], ["O", 0.8423, 0.0412, 0.6549], ["Hf", 0.7451, 0.4036, 0.7281], ["O", 0.9202, 0.9475, 0.3913], ["O", 0.7825, 0.6016, 0.7314], ["O", 0.717, 0.8484, 0.5796], ["O", 0.4041, 0.3379, 0.653], ["Hf", 0.7778, 0.3389, 0.5931], ["O", 0.0651, 0.6851, 0.5199], ["O", 0.101, 0.5345, 0.6673], ["Hf", 0.3868, 0.8678, 0.6131], ["O", 0.1927, 0.1366, 0.4608], ["Hf", 0.6505, 0.3812, 0.464], ["Hf", 0.8889, 0.7218, 0.5165], ["O", 0.6982, 0.1485, 0.6001], ["O", 0.7078, 0.4167, 0.295], ["O", 0.7251, 0.6246, 0.5706], ["O", 0.1561, 0.383, 0.7409], ["Hf", 0.613, 0.5971, 0.7439], ["O", 0.5534, 0.2571, 0.636], ["O", 0.5524, 0.5158, 0.4646], ["O", 0.7156, 0.0424, 0.7385], ["Hf", 0.1923, 0.7967, 0.4623], ["Hf", 0.0052, 0.3453, 0.6747], ["O", 0.6409, 0.4345, 0.3884], ["O", 0.0022, 0.0717, 0.7599], ["O", 0.1036, 0.0535, 0.6044], ["O", 0.257, 0.6931, 0.5841], ["O", 0.2189, 0.8576, 0.6273], ["Hf", 0.9067, 0.9674, 0.5978], ["O", 0.9658, 0.9264, 0.524], ["O", 0.1822, 0.3184, 0.5476], ["Hf", 0.2361, 0.2601, 0.617], ["O", 0.2376, 0.1213, 0.6901], ["Hf", 0.4404, 0.2179, 0.6983], ["Hf", 0.2846, 0.5459, 0.5685], ["O", 0.2312, 0.3544, 0.433], ["Lu", 0.111, 0.916, 0.6721], ["H", 0.5115, 0.3535, 0.215], ["H", 0.3232, 0.4152, 0.2443], ["H", 0.0677, 0.3213, 0.2318], ["H", 0.2022, 0.8461, 0.2618], ["H", 0.427, 0.1937, 0.9027], ["H", 0.7515, 0.4241, 0.8386], ["H", 0.0454, 0.7713, 0.8358], ["H", 0.5382, 0.9813, 0.8032]]}, "definitions": "The barrier for holes is the channel's valence edge less the insulator's, and that for electrons is the insulator's conduction edge less the channel's. By our own rule, the glass's valence edge passes over one filled level for every 20 anions, which in oxides usually puts it 0.2 to 0.7 eV under the highest, and with nitrogen can put it further. Its conduction edge passes over up to as many empty levels that are spread over fewer than ten atoms.", "run_times": ["r²SCAN and HSE06 on the channel in our DFT code, 2 runs (3 to 12 atoms): 17 to 235 s each on 16 vCPUs (AMD EPYC, Intel Xeon).", "melt, quench and vibrations of the glass with PET-MAD, 6 runs (106 atoms): 2,102 to 2,278 s each on 4 vCPUs (AMD EPYC).", "r²SCAN relaxation of the glass in our DFT code, 6 runs (106 atoms): 373 to 878 s each on 16 vCPUs (AMD EPYC, Intel Xeon).", "levels of the glass in our DFT code, once with HSE06 and twice with dielectric-dependent PBE0, 6 runs (106 atoms): 499 to 894 s each on 16 vCPUs (AMD EPYC, Intel Xeon).", "melt and quench of the film with PET-MAD, 16 runs (145 atoms): 1,358 to 2,782 s each on 4 vCPUs (AMD EPYC, Intel Xeon).", "relaxation of the sheet on the film with PET-MAD and D3, 16 runs (181 atoms): 408 to 820 s each on 4 vCPUs (AMD EPYC, Intel Xeon).", "r²SCAN+rVV10 relaxation of the stack in our DFT code, 16 runs (181 atoms): 124 to 483 s each on 16 vCPUs (AMD EPYC, Intel Xeon)."]}